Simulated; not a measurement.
{"formula": "LaRhPdGe2", "space_group": "P4/nmm", "property": "optical response and colour of a metal", "method": {"name": "r²SCAN", "program": "dft", "known_error": "In our tests on 21 metals, its reflectance near 633 nm missed the measured one by 4 percentage points in the median, but by 19 to 28 in copper, TiN and AuAl₂, and in an earlier test by 38 in VN."}, "notes": ["The spectrum is that of independent particles, without local fields or spin–orbit coupling. The free electrons' damping isn't calculated, but taken as 0.1 eV. The transitions between bands are smeared by 0.1 eV, and their lifetimes, which would smooth peaks and dips, are left out.", "A reflectance is a flat surface's at normal incidence, and the colour is that of its mirror reflection in daylight. They and ε are means over polarisations. The film is free-standing and has that mean ε, and the sunlight is AM1.5G. The sphere is far smaller than the wavelength, and a value for a range is a mean over photon energy.", "r²SCAN misplaces the f levels of La, so the transitions from or to them are unreliable.", "The lowest plasmon is taken as the first energy at which ε₁ rises through zero with an ε₂ under 2, or under 5 if that zero is sharp. The strongest peak of energy loss can lie far higher. Over 8 eV ε₁ often grazes zero, so the plasmon can be many eV wide, and another zero could have counted. Its energy hasn't been tested against measurement."], "values": {"unscreened_plasma_energy_of_free_electrons_eV": 4.44, "least_unscreened_plasma_energy_over_polarisations_eV": 2.9, "polarisation_of_plasmon_and_onset": "across c", "lowest_plasmon_eV": 12.77, "interband_onset_eV": null, "reflectance_percent": {"450 nm": 39, "550 nm": 41, "633 nm": 54, "650 nm": 56}, "permittivity_at_633_nm": {"ε1": -4.6, "ε2": 8.7}, "interband_ε2": {"0.5 eV": 81, "0.75 eV": 59, "1 eV": 38, "1.25 eV": 22, "1.5 eV": 13, "2 eV": 8.2, "3 eV": 8.8, "5 eV": 7.7}, "plasmonic_quality_−ε1/ε2_at_633_nm": 0.52, "colour_CIELAB": {"L*": 71, "a*": 9, "b*": 5, "C*": 10}, "sunlight_absorbed_by_an_opaque_piece_percent": 40, "daylight_through_a_10_nm_film_percent": 46, "width_of_hyperbolic_range_eV": 0.0, "absorption_of_a_small_sphere_in_water_um2_per_um3": {"400 to 700 nm": 25, "700 to 1350 nm": 6.1}, "mean_interband_ε2_from_800_to_2500_nm": 41}, "structure": {"origin_choice": 2, "cell": {"a": 4.395, "c": 9.884}, "sites": [["La", "2c", 0.25, 0.25, 0.2562], ["Rh", "2c", 0.25, 0.25, 0.621], ["Pd", "2a", 0.75, 0.25, 0], ["Ge", "2b", 0.75, 0.25, 0.5], ["Ge", "2c", 0.25, 0.25, 0.8674]], "relaxed_in": "r²SCAN", "starting_structure": "a calculated one from the Alexandria database"}, "ground_state": {"method": "r²SCAN", "program": "dft", "energy_above_hull_meV_per_atom": 15, "magnetic_order": "none"}, "notes_on_the_results": {"notes": ["The free electrons' plasma energy is 4.44 eV (5.0 across c and 2.9 along c). The plasmon is given for light polarised across c, where the crystal conducts best. That polarisation's ε₁ first rises through zero at 2.21 eV, but with an ε₂ of 7.9 that is too damped to count as a plasmon. The lowest zero that is sharp, or has little loss, is the plasmon at 12.77 eV.", "For light polarised across c, the ε₂ of the transitions between bands is already over 1 at 0.3 eV, the lowest energy that is looked at, so no onset is given. A clear window, in which it stays under 1 just above the plasmon, is looked for only where the plasmon lies under 5 eV.", "At 633 nm, depending on the polarisation, it reflects 51% across c and 59% along c, a contrast of 7 points by the unrounded values.", "Between 0.5 and 5 eV, a small sphere of it in water absorbs with its most prominent peak at 2.09 eV, where its cross-section for each volume is 27 μm² per μm³ and ε is −1.9 + 7.7i for the polarisation that absorbs most. By 5 eV that cross-section has risen further, to 56. The sphere's plasmon needs ε₁ near −3.5 and a small ε₂.", "From 4.71 eV to 5.70 eV, ε₁ is negative for one polarisation and positive for another, and that is the widest of several such stretches. But to count as hyperbolic it has to be larger in size than ε₂ in both, and no such range is 0.05 eV wide. Within that stretch it comes nearest at 4.84 eV, where ε is 0.94 + 8.3i across c and −1.0 + 9.1i along c.", "The remaining notes are on the crystal's structure and ground state.", "Another structure of this formula, one from the Materials Project in space group P4/nmm too but with its atoms arranged differently, lies 12 meV per atom below the crystal."]}, "run_times": {"this_property": ["r²SCAN single point with independent-particle optics (10 atoms, 294 k-points, 147-point k-mesh for the optics, 178 bands, k·p interpolation between the k-points): 1.8 min on 4 vCPUs (AMD EPYC)."]}}